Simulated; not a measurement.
{"molecule": "SiH2F(NsBu2)", "what": "How (di-sec-butylamino)fluorosilane ionises, takes up an electron and breaks into ions, in the gas", "formula": "C8H20FNSi", "ligands": {"NsBu2": "di-sec-butylamido"}, "about": "Each species is calculated as one molecule in vacuum, in its lowest form found. Molecules are chosen to fill series, and some have never been made.", "series": ["The ions of SiH2FX, in the gas", "Ions by the loss of H from SiH2FX, in the gas", "Ions by the loss of F from SiH2FX, in the gas", "Ions by the loss of X from SiH2FX, in the gas"], "method": {"program": "PySCF 2.15.1, with density fitting. Our own code converges most of its orbitals, by direct minimisation, moves the atoms, and does some of its sums in a faster order.", "structures": "Relaxed in ωB97X-D3(BJ) and def2-TZVP (def2-SVP on C and H past 12 atoms), with core potentials beyond Kr, and with diffuse s and p functions for an anion. Differences of its forces gave the harmonic vibrations. Hirshfeld's charges and spins rest on spherical, spin-restricted Hartree–Fock atoms in their ground configurations, with fractional fillings.", "search": "A neutral's shapes, conformers and spins were searched with the learned potential OrbMol-v2, and then with DFT. Each ion was relaxed in its likely spins, first in def2-SVP, from the neutral's structure, from forms that the potential proposed and, with up to 8 atoms, from stretched and bent ones. It's the lowest form that any start reached, even if its bonds changed. Other isomers weren't searched for, and may lie lower.", "energies": "Differences of single points on those structures, with all electrons and scalar relativity (X2C), in x2c-TZVPPall with diffuse s, p and d functions (on H, x2c-TZVPall with a diffuse s). Each electronic state is the lowest found in ωB97X-D3(BJ), and the other methods start from it. Open shells are unrestricted, and so is a singlet where that was found to lower it. The main method is ωB97M-V, whose VV10 term is added after convergence, and B2GP-PLYP is a double hybrid. Each species has the spin that is lowest in ωB97M-V, unless all three other functionals put another lower. PBE0, and r²SCAN more so, tend to spread a hole or an extra electron too widely, which makes such ions too stable. An anion counts only if it holds its electron, in ωB97M-V and at its own structure, since the energy of one that doesn't depends on the basis.", "shared_terms": "Every method's value includes the same spin–orbit shift, from two-component X2C with Boettger's screening, in a split-valence basis, with 30% exact and 70% non-collinear Slater exchange, whose spin part is scaled where a transition metal's spin would otherwise change. In tests that scaling itself lowered a state by up to 0.14 eV (2% of an ionisation energy), and which states had it isn't recorded. The shift can also miss much of a degenerate level's lowering, which matters most in small radicals of heavy metals. Adiabatic values and thresholds are for 0 K, with the same unscaled zero-point energies. Vertical ones have none. An affinity is positive where the anion lies below the neutral.", "neutrals_whose_search_was_refined_in_PBE0-D3(BJ)_in_dft": ["SiH2F(NsBu2)", "SiH2(NsBu2)", "SiH2F", "NsBu2"]}, "checks_against_measurements": ["On 58 measured vertical ionisation energies of main-group molecules (all closed-shell, and mostly halides, hydrides and organics), ωB97M-V is off by a mean of 0.14 eV (1.3%), which passes the limit of 3% that was set beforehand, as do its trends. It had no case like this one, so this counts as unchecked.", "On 34 measured adiabatic ionisation energies of main-group molecules (mostly small hydrides, halides and alkyls, and none of Ga, In, Sn or Zn), ωB97M-V is off by a mean of 0.16 eV (1.6%), which passes the limit of 3% that was set beforehand, as do its trends. It had no case like this one, so this counts as unchecked.", "On 16 measured thresholds of dissociative ionisation (of halomethanes, three hydrides and three carbonyls), ωB97M-V is off by a mean of 0.25 eV (2.1%), which passes the limit of 3% that was set beforehand, as do its trends. It had no case like this one, so this counts as unchecked.", "Vertical affinities and the other thresholds have no check of their own."], "check_of_the_search": "120 of these molecules, of up to 25 atoms, were drawn at random and calculated again from other starts, with twice the search. Of 63 main-group ones, 59 kept their ionisation energies and adiabatic affinity within 0.05 eV (about 0.5% of an ionisation energy), and in 1 a value changed by over 0.2 eV or only one search found the ion. Of 57 with a transition metal, 54 kept their ionisation energies and adiabatic affinity within 0.05 eV (about 0.5% of an ionisation energy), and in none a value changed by over 0.2 eV or only one search found the ion.", "check_in_a_second_code": "Psi4 1.11 repeated ωB97M-V's single points for 56 small molecules drawn at random, from its own first guess and with no search for the electronic state. Of 99 adiabatic ionisation energies and affinities, 88 agree within 0.02 eV (about 0.2% of an ionisation energy, or 1% of an affinity), and 9 differ by over 0.1 eV. In 8 of those Psi4's total energies are the higher, as they would be if it stopped in a higher state. The median difference is 0.3 meV. ", "ionisation": {"vertical_ionisation_energy": {"eV": {"ωB97M-V": 8.47, "PBE0-D3(BJ)": 8.26, "r²SCAN-D4": 8.14, "B2GP-PLYP-D3(BJ)": 8.44}, "agreement": "They agree on its sign, and span 0.33 eV (4% of ωB97M-V's).", "of_which_eV": {"spin–orbit": 0.0}}, "adiabatic_ionisation_energy": {"eV": {"ωB97M-V": 7.98, "PBE0-D3(BJ)": 7.79, "r²SCAN-D4": 7.67, "B2GP-PLYP-D3(BJ)": 7.94}, "agreement": "They agree on its sign, and span 0.31 eV (4% of ωB97M-V's).", "of_which_eV": {"zero-point": -0.02, "spin–orbit": 0.0}}, "the_ion's_relaxation_from_the_neutral's_structure_in_ωB97M-V_eV": -0.47, "the_orbital_that_is_emptied_in_ωB97M-V": {"percent_on": {"N 2p": 67, "C 2p": 18, "Si 3p": 4}, "rms_radius_Å": 1.7, "without_that_electron_it_is_a": "doublet"}}, "attachment": {"notes": ["At the neutral's structure, SiH2F(NsBu2)⁻ isn't bound in these calculations, so no vertical affinity is given.", "No form of SiH2F(NsBu2)⁻ was found that holds its electron and lies less than 1 eV above SiH2F(NsBu2), in ωB97X-D3(BJ) and without zero-point energy."]}, "breaking": {"a_threshold_is": "The least energy that an electron has to bring, for two parts at rest in their lowest forms. An ion can appear later than that, since no barrier or rate of breaking is calculated, and attachment happens only at the molecule's resonances, which aren't calculated either. A negative threshold means that the step gives out energy. To break a bond into neutrals or an ion pair, an electron usually has to excite the molecule first, which can take several eV more than the energy given. Only the breaks that are listed were calculated, and another, such as one within a ligand or the loss of H2 or HX, may need less.", "breaks": [{"parts": [{"species": "SiHF(NsBu2)", "name": "(di-sec-butylamido)fluorohydridosilicon", "spins": {"SiHF(NsBu2)": "doublet", "SiHF(NsBu2)⁺": "singlet", "SiHF(NsBu2)⁻": "singlet"}, "in_ωB97M-V_eV": {"adiabatic ionisation energy": 5.99, "adiabatic electron affinity": 1.55}}, {"species": "H", "name": "hydrogen atom", "spins": {"H": "doublet", "H⁺": "singlet", "H⁻": "singlet"}, "in_ωB97M-V_eV": {"adiabatic ionisation energy": 13.45, "adiabatic electron affinity": 0.76}}], "thresholds": [{"bond dissociation energy at 0 K": "SiH2F(NsBu2) → SiHF(NsBu2) + H", "eV": {"ωB97M-V": 4.07, "PBE0-D3(BJ)": 3.81, "r²SCAN-D4": 3.81, "B2GP-PLYP-D3(BJ)": 3.95}, "agreement": "They agree on its sign, and span 0.26 eV (6% of ωB97M-V's).", "of_which_eV": {"zero-point": -0.26, "spin–orbit": 0.0}}, {"dissociative ionisation": "e⁻ + SiH2F(NsBu2) → SiHF(NsBu2)⁺ + H + 2 e⁻", "eV": {"ωB97M-V": 10.05, "PBE0-D3(BJ)": 9.94, "r²SCAN-D4": 9.96, "B2GP-PLYP-D3(BJ)": 10.01}, "agreement": "They agree on its sign, and span 0.11 eV (1% of ωB97M-V's).", "of_which_eV": {"zero-point": -0.24, "spin–orbit": 0.0}, "dissociation_energy_of_SiH2F(NsBu2)⁺_into_these_in_ωB97M-V_eV": 2.08}, {"dissociative ionisation": "e⁻ + SiH2F(NsBu2) → SiHF(NsBu2) + H⁺ + 2 e⁻", "eV": {"ωB97M-V": 17.52, "PBE0-D3(BJ)": 17.45, "r²SCAN-D4": 17.42, "B2GP-PLYP-D3(BJ)": 17.53}, "agreement": "They agree on its sign, and span 0.11 eV (1% of ωB97M-V's).", "of_which_eV": {"zero-point": -0.26, "spin–orbit": 0.0}, "dissociation_energy_of_SiH2F(NsBu2)⁺_into_these_in_ωB97M-V_eV": 9.54}, {"dissociative attachment": "e⁻ + SiH2F(NsBu2) → SiHF(NsBu2)⁻ + H", "eV": {"ωB97M-V": 2.51, "PBE0-D3(BJ)": 2.49, "r²SCAN-D4": 2.54, "B2GP-PLYP-D3(BJ)": 2.62}, "agreement": "They agree on its sign, and span 0.13 eV (5% of ωB97M-V's).", "of_which_eV": {"zero-point": -0.33, "spin–orbit": 0.0}}, {"dissociative attachment": "e⁻ + SiH2F(NsBu2) → SiHF(NsBu2) + H⁻", "eV": {"ωB97M-V": 3.3, "PBE0-D3(BJ)": 3.23, "r²SCAN-D4": 3.13, "B2GP-PLYP-D3(BJ)": 3.44}, "agreement": "They agree on its sign, and span 0.31 eV (9% of ωB97M-V's).", "of_which_eV": {"zero-point": -0.26, "spin–orbit": 0.0}}, {"ion pair": "e⁻ + SiH2F(NsBu2) → SiHF(NsBu2)⁺ + H⁻ + e⁻", "eV": {"ωB97M-V": 9.29, "PBE0-D3(BJ)": 9.36, "r²SCAN-D4": 9.29, "B2GP-PLYP-D3(BJ)": 9.5}, "agreement": "They agree on its sign, and span 0.21 eV (2% of ωB97M-V's).", "of_which_eV": {"zero-point": -0.24, "spin–orbit": 0.0}}]}, {"parts": [{"species": "SiH2(NsBu2)", "name": "(di-sec-butylamido)dihydridosilicon", "spins": {"SiH2(NsBu2)": "doublet", "SiH2(NsBu2)⁺": "singlet", "SiH2(NsBu2)⁻": "singlet"}, "in_ωB97M-V_eV": {"adiabatic ionisation energy": 5.85, "adiabatic electron affinity": 1.25}}, {"species": "F", "name": "fluorine atom", "spins": {"F": "doublet", "F⁺": "triplet", "F⁻": "singlet"}, "in_ωB97M-V_eV": {"adiabatic ionisation energy": 17.43, "adiabatic electron affinity": 3.34}}], "thresholds": [{"bond dissociation energy at 0 K": "SiH2F(NsBu2) → SiH2(NsBu2) + F", "eV": {"ωB97M-V": 6.71, "PBE0-D3(BJ)": 6.4, "r²SCAN-D4": 6.49, "B2GP-PLYP-D3(BJ)": 6.62}, "agreement": "They agree on its sign, and span 0.31 eV (5% of ωB97M-V's).", "of_which_eV": {"zero-point": -0.15, "spin–orbit": 0.0}}, {"dissociative ionisation": "e⁻ + SiH2F(NsBu2) → SiH2(NsBu2)⁺ + F + 2 e⁻", "eV": {"ωB97M-V": 12.55, "PBE0-D3(BJ)": 12.39, "r²SCAN-D4": 12.53, "B2GP-PLYP-D3(BJ)": 12.48}, "agreement": "They agree on its sign, and span 0.16 eV (1% of ωB97M-V's).", "of_which_eV": {"zero-point": -0.08, "spin–orbit": 0.0}, "dissociation_energy_of_SiH2F(NsBu2)⁺_into_these_in_ωB97M-V_eV": 4.58}, {"dissociative ionisation": "e⁻ + SiH2F(NsBu2) → SiH2(NsBu2) + F⁺ + 2 e⁻", "eV": {"ωB97M-V": 24.14, "PBE0-D3(BJ)": 23.83, "r²SCAN-D4": 24.01, "B2GP-PLYP-D3(BJ)": 23.99}, "agreement": "They agree on its sign, and span 0.31 eV (1% of ωB97M-V's).", "of_which_eV": {"zero-point": -0.15, "spin–orbit": 0.0}, "dissociation_energy_of_SiH2F(NsBu2)⁺_into_these_in_ωB97M-V_eV": 16.16}, {"dissociative attachment": "e⁻ + SiH2F(NsBu2) → SiH2(NsBu2)⁻ + F", "eV": {"ωB97M-V": 5.46, "PBE0-D3(BJ)": 5.32, "r²SCAN-D4": 5.45, "B2GP-PLYP-D3(BJ)": 5.58}, "agreement": "They agree on its sign, and span 0.26 eV (5% of ωB97M-V's).", "of_which_eV": {"zero-point": -0.23, "spin–orbit": 0.0}}, {"dissociative attachment": "e⁻ + SiH2F(NsBu2) → SiH2(NsBu2) + F⁻", "eV": {"ωB97M-V": 3.37, "PBE0-D3(BJ)": 3.18, "r²SCAN-D4": 3.2, "B2GP-PLYP-D3(BJ)": 3.27}, "agreement": "They agree on its sign, and span 0.19 eV (6% of ωB97M-V's).", "of_which_eV": {"zero-point": -0.15, "spin–orbit": 0.0}}, {"ion pair": "e⁻ + SiH2F(NsBu2) → SiH2(NsBu2)⁺ + F⁻ + e⁻", "eV": {"ωB97M-V": 9.22, "PBE0-D3(BJ)": 9.17, "r²SCAN-D4": 9.24, "B2GP-PLYP-D3(BJ)": 9.13}, "agreement": "They agree on its sign, and span 0.11 eV (1% of ωB97M-V's).", "of_which_eV": {"zero-point": -0.08, "spin–orbit": 0.0}}]}, {"parts": [{"species": "SiH2F", "name": "fluorosilyl radical", "spins": {"SiH2F": "doublet", "SiH2F⁺": "singlet", "SiH2F⁻": "singlet"}, "in_ωB97M-V_eV": {"adiabatic ionisation energy": 7.95, "adiabatic electron affinity": 1.55}}, {"species": "NsBu2", "name": "di-sec-butylaminyl radical", "spins": {"NsBu2": "doublet", "NsBu2⁺": "singlet", "NsBu2⁻": "singlet"}, "in_ωB97M-V_eV": {"adiabatic ionisation energy, to NsBu2⁺ (rearranged)": 4.5, "adiabatic electron affinity": 0.82}, "notes": ["NsBu2⁺ has 1 stretched or broken C–H bond (1.97 Å) and 1 new N–H contact at a bonding distance (1.02 Å).", "In the search's def2-SVP, the lowest form with the neutral's bonds is a singlet 3.7 eV higher, which may not be a minimum."]}], "thresholds": [{"bond dissociation energy at 0 K": "SiH2F(NsBu2) → SiH2F + NsBu2", "eV": {"ωB97M-V": 4.22, "PBE0-D3(BJ)": 3.96, "r²SCAN-D4": 3.79, "B2GP-PLYP-D3(BJ)": 4.15}, "agreement": "They agree on its sign, and span 0.43 eV (10% of ωB97M-V's).", "of_which_eV": {"zero-point": -0.2, "spin–orbit": 0.0}}, {"dissociative ionisation": "e⁻ + SiH2F(NsBu2) → SiH2F⁺ + NsBu2 + 2 e⁻", "eV": {"ωB97M-V": 12.17, "PBE0-D3(BJ)": 12.15, "r²SCAN-D4": 12.05, "B2GP-PLYP-D3(BJ)": 12.17}, "agreement": "They agree on its sign, and span 0.12 eV (1% of ωB97M-V's).", "of_which_eV": {"zero-point": -0.18, "spin–orbit": 0.0}, "dissociation_energy_of_SiH2F(NsBu2)⁺_into_these_in_ωB97M-V_eV": 4.19}, {"dissociative ionisation": "e⁻ + SiH2F(NsBu2) → SiH2F + NsBu2⁺ (rearranged) + 2 e⁻", "eV": {"ωB97M-V": 8.72, "PBE0-D3(BJ)": 8.49, "r²SCAN-D4": 8.43, "B2GP-PLYP-D3(BJ)": 8.64}, "agreement": "They agree on its sign, and span 0.29 eV (3% of ωB97M-V's).", "of_which_eV": {"zero-point": -0.11, "spin–orbit": 0.0}, "dissociation_energy_of_SiH2F(NsBu2)⁺_into_these_in_ωB97M-V_eV": 0.74}, {"dissociative attachment": "e⁻ + SiH2F(NsBu2) → SiH2F⁻ + NsBu2", "eV": {"ωB97M-V": 2.67, "PBE0-D3(BJ)": 2.58, "r²SCAN-D4": 2.48, "B2GP-PLYP-D3(BJ)": 2.81}, "agreement": "They agree on its sign, and span 0.33 eV (12% of ωB97M-V's).", "of_which_eV": {"zero-point": -0.25, "spin–orbit": 0.0}}, {"dissociative attachment": "e⁻ + SiH2F(NsBu2) → SiH2F + NsBu2⁻", "eV": {"ωB97M-V": 3.4, "PBE0-D3(BJ)": 3.24, "r²SCAN-D4": 3.05, "B2GP-PLYP-D3(BJ)": 3.33}, "agreement": "They agree on its sign, and span 0.35 eV (10% of ωB97M-V's).", "of_which_eV": {"zero-point": -0.32, "spin–orbit": 0.0}}, {"ion pair": "e⁻ + SiH2F(NsBu2) → SiH2F⁻ + NsBu2⁺ (rearranged) + e⁻", "eV": {"ωB97M-V": 7.17, "PBE0-D3(BJ)": 7.11, "r²SCAN-D4": 7.12, "B2GP-PLYP-D3(BJ)": 7.3}, "agreement": "They agree on its sign, and span 0.19 eV (3% of ωB97M-V's).", "of_which_eV": {"zero-point": -0.16, "spin–orbit": 0.0}}]}], "notes": ["In ωB97M-V the lowest dissociative ionisation here is e⁻ + SiH2F(NsBu2) → SiH2F + NsBu2⁺ (rearranged) + 2 e⁻, at 8.72 eV. It's the lowest in the other methods too.", "Of the thresholds given, the lowest whose ion keeps its own bonds is e⁻ + SiH2F(NsBu2) → SiHF(NsBu2)⁺ + H + 2 e⁻, at 10.05 eV.", "In ωB97M-V the lowest dissociative attachment here is e⁻ + SiH2F(NsBu2) → SiHF(NsBu2)⁻ + H, at 2.51 eV. Another is lower in r²SCAN-D4."]}, "structures": [{"species": "SiH2F(NsBu2)", "spin": "singlet", "in_ωB97X-D3(BJ)": {"parts": [{"part": "Si", "count": 1, "Hirshfeld_charge_e": 0.41}, {"part": "H", "count": 2, "distances_Å": {"Si–H": 1.48}, "Hirshfeld_charge_e": -0.08}, {"part": "F", "count": 1, "distances_Å": {"Si–F": 1.616}, "Hirshfeld_charge_e": -0.22}, {"part": "NsBu2", "count": 1, "distances_Å": {"Si–N": 1.695}, "Hirshfeld_charge_e": -0.03}], "angles_degrees": {"F–Si–H": [104, 105], "F–Si–N": [115], "H–Si–H": [113], "H–Si–N": [108, 111]}, "zero_point_energy_eV": 7.5, "atoms_Å": "Si 0.000 0.000 0.000; H -0.260 0.964 1.093; H 0.553 0.639 -1.216; F 1.195 -0.946 0.536; C -0.713 -3.259 -3.247; C -0.489 -2.401 -2.003; C -1.670 -1.486 -1.644; C -1.995 -0.477 -2.750; N -1.445 -0.814 -0.352; C -2.475 -0.982 0.686; C -3.834 -0.441 0.235; C -2.580 -2.428 1.198; C -1.311 -2.933 1.878; H 0.118 -3.967 -3.389; H -1.642 -3.848 -3.160; H -0.788 -2.650 -4.162; H 0.419 -1.786 -2.139; H -0.290 -3.050 -1.135; H -2.549 -2.139 -1.519; H -2.288 -0.981 -3.684; H -1.121 0.159 -2.965; H -2.822 0.177 -2.440; H -2.146 -0.364 1.540; H -4.561 -0.490 1.061; H -4.247 -1.025 -0.603; H -3.746 0.608 -0.087; H -3.424 -2.475 1.907; H -2.855 -3.095 0.362; H -1.441 -3.962 2.249; H -0.452 -2.926 1.191; H -1.045 -2.299 2.740"}}, {"species": "SiH2F(NsBu2)⁺", "spin": "doublet", "⟨S²⟩_in_ωB97M-V": 0.75, "starts_relaxed": {"by the learned potential": 42, "by DFT": 3}, "in_ωB97X-D3(BJ)": {"parts": [{"part": "Si", "count": 1, "Hirshfeld_charge_e": 0.53, "Hirshfeld_spin": 0.04}, {"part": "H", "count": 2, "distances_Å": {"Si–H": 1.464}, "Hirshfeld_charge_e": -0.04, "Hirshfeld_spin": 0.0}, {"part": "F", "count": 1, "distances_Å": {"Si–F": 1.584}, "Hirshfeld_charge_e": -0.16, "Hirshfeld_spin": 0.01}, {"part": "NsBu2", "count": 1, "distances_Å": {"Si–N": 1.826}, "Hirshfeld_charge_e": 0.7, "Hirshfeld_spin": 0.93}], "angles_degrees": {"F–Si–H": [111, 112], "F–Si–N": [104], "H–Si–H": [115], "H–Si–N": [106, 108]}, "zero_point_energy_eV": 7.479, "atoms_Å": "Si 0.000 0.000 0.000; H 0.672 -1.095 0.702; H -1.089 0.649 0.741; F 1.055 1.047 -0.548; C -3.241 -2.056 -0.590; C -1.842 -2.664 -0.564; C -0.909 -2.137 -1.677; C 0.457 -2.839 -1.681; N -0.761 -0.693 -1.508; C -1.257 0.177 -2.562; C -1.714 1.535 -2.041; C -0.129 0.267 -3.637; C -0.567 1.065 -4.864; H -3.876 -2.520 0.178; H -3.730 -2.217 -1.564; H -3.229 -0.971 -0.391; H -1.361 -2.511 0.419; H -1.893 -3.755 -0.703; H -1.399 -2.290 -2.651; H 1.141 -2.388 -2.414; H 0.933 -2.829 -0.692; H 0.297 -3.889 -1.966; H -2.106 -0.356 -3.023; H -0.874 2.149 -1.681; H -2.460 1.427 -1.240; H -2.195 2.085 -2.861; H 0.761 0.721 -3.173; H 0.144 -0.757 -3.937; H -0.722 2.128 -4.633; H -1.495 0.662 -5.299; H 0.218 1.007 -5.633"}}], "run_times": ["ωB97X-D3(BJ) relaxations of a neutral species, with its vibrations, and its single points in four functionals and with spin–orbit coupling, and its ions at that structure, its Hartree–Fock orbitals and its dipole in small fields, in PySCF, 3 runs (30 to 31 atoms): 1,255 to 3,489 s each on 16 vCPUs (AMD EPYC).", "search over the ions' shapes, conformers and spins, with the learned potential OrbMol-v2, 5 runs (4 to 31 atoms): 27 to 741 s each on 4 vCPUs (AMD EPYC).", "ωB97X-D3(BJ) relaxations of a cation, with its vibrations, and its single points in four functionals and with spin–orbit coupling, in PySCF, 3 runs (30 to 31 atoms): 854 to 2,229 s each on 16 vCPUs (AMD EPYC).", "ωB97X-D3(BJ) relaxations of an anion, in PySCF (31 atoms): 688 s on 16 vCPUs (AMD EPYC).", "search over shapes, conformers and spins, with the learned potential OrbMol-v2 (30 atoms): 190 s on 4 vCPUs (AMD EPYC).", "ωB97X-D3(BJ) relaxations of an anion, with its vibrations, and its single points in four functionals and with spin–orbit coupling, in PySCF, 2 runs (30 atoms): 1,021 to 1,478 s each on 16 vCPUs (AMD EPYC).", "ωB97X-D3(BJ) relaxations of a neutral species, with its vibrations, and its single points in four functionals and with spin–orbit coupling, and its ions at that structure, its Hartree–Fock orbitals and its dipole in small fields, in PySCF, 3 runs (1 to 4 atoms): 6 to 75 s each on 4 vCPUs (AMD EPYC).", "ωB97X-D3(BJ) relaxations of a cation, with its vibrations, and its single points in four functionals and with spin–orbit coupling, in PySCF, 3 runs (1 to 4 atoms): 4 to 61 s each on 4 vCPUs (AMD EPYC).", "ωB97X-D3(BJ) relaxations of an anion, with its vibrations, and its single points in four functionals and with spin–orbit coupling, in PySCF, 3 runs (1 to 4 atoms): 4 to 78 s each on 4 vCPUs (AMD EPYC).", "ωB97X-D3(BJ) relaxations of a neutral species, with its vibrations, and its single points in four functionals and with spin–orbit coupling, and its ions at that structure, its Hartree–Fock orbitals and its dipole in small fields, in PySCF (27 atoms): 2,143 s on 8 vCPUs (AMD EPYC).", "ωB97X-D3(BJ) relaxations of a cation, with its vibrations, and its single points in four functionals and with spin–orbit coupling, in PySCF (27 atoms): 1,957 s on 8 vCPUs (AMD EPYC).", "ωB97X-D3(BJ) relaxations of an anion, with its vibrations, and its single points in four functionals and with spin–orbit coupling, in PySCF (27 atoms): 1,641 s on 8 vCPUs (AMD EPYC)."]}